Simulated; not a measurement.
{"formula": "K3Na2CuF9", "space_group": "P2_1/m", "property": "magnetic ground state among collinear orders", "method": {"name": "r²SCAN", "program": "dft", "known_error": "On oxides and halides that come out as metals without a U in our tests, it told rightly whether a magnet has a net moment or is an antiferromagnet in 25 of 44, and gave moments to 32 of 38 that have no magnetic order. Its competing phases and elements may have used any of our builds. Put on one zero, their energies agreed within 0.13 meV per atom in nine of ten, but about one magnetic run in fifty ended in another state."}, "notes": ["The moments are spins alone, and a site's is that within a sphere whose radius is about 0.4 of its atom's shortest bond.", "A label such as Cu2 counts that element's sites, in the structure's order.", "Without a U, r²SCAN can turn an insulating oxide or halide with moments into a metal.", "r²SCAN can give a metal moments that are too large, or that the real one lacks, and can choose the wrong order."], "caution": "Some of these results are doubtful; see the notes after them.", "structure": {"cell": {"a": 7.467, "b": 5.783, "c": 19.933, "beta": 90.97}, "sites": [["K", "2e", 0.0004, 0.25, 0.3725], ["K", "2e", 0.0001, 0.25, 0.8726], ["K", "2e", 0.3407, 0.25, 0.0413], ["K", "2e", 0.3431, 0.25, 0.5415], ["K", "2e", 0.6706, 0.25, 0.713], ["K", "2e", 0.6724, 0.25, 0.2123], ["Na", "2e", 0.181, 0.25, 0.704], ["Na", "2e", 0.1823, 0.25, 0.2042], ["Na", "2e", 0.8029, 0.25, 0.5402], ["Na", "2e", 0.8036, 0.25, 0.04], ["Cu", "2e", 0.4937, 0.25, 0.8733], ["Cu", "2e", 0.4945, 0.25, 0.3731], ["F", "2a", 0, 0, 0], ["F", "2c", 0, 0, 0.5], ["F", "2e", 0.0356, 0.25, 0.1049], ["F", "2e", 0.038, 0.25, 0.6033], ["F", "2e", 0.366, 0.25, 0.7915], ["F", "2e", 0.3676, 0.25, 0.2913], ["F", "2e", 0.6214, 0.25, 0.9557], ["F", "2e", 0.6217, 0.25, 0.4557], ["F", "4f", 0.001, 0.5006, 0.2501], ["F", "4f", 0.3391, 0.0204, 0.9064], ["F", "4f", 0.3395, 0.0201, 0.4062], ["F", "4f", 0.3505, 0.5214, 0.6594], ["F", "4f", 0.3516, 0.5214, 0.1594]], "relaxed_in": "r²SCAN", "starting_structure": "a calculated one from the Alexandria database"}, "values": {"magnetic_order": "ferrimagnetic", "kind_of_order_is_decided_in_this_method": true, "net_moment_μB_per_formula_unit": 0.18, "magnetisation_T": 0.01, "site_moments_μB": {"Cu2": 1.21, "Cu1": -1.2, "F4": -0.34, "F3": 0.33, "F2": -0.43, "F9": 0.19, "F1": 0.41, "F11": 0.12, "F12": 0.12, "F10": -0.12, "F13": -0.12, "F8": 0.12, "F5": -0.13, "F7": -0.12, "F6": 0.13}, "spin_polarisation_at_fermi_level_percent": -17, "list_of_orders": [{"order": "parallel spins", "energy_meV_per_magnetic_atom": 0}, {"order": "the ground state's order (spins opposed in 1/3 of the Cu–Cu pairs at 5.79 Å and none at 7.40 Å)", "energy_meV_per_magnetic_atom": 58}, {"order": "spins opposed in 2/3 of the Cu–Cu pairs at 5.79 Å and all at 7.40 Å", "energy_meV_per_magnetic_atom": 73}, {"order": "spins opposed in 2/3 of the Cu–Cu pairs at 5.79 Å and none at 7.40 Å", "energy_meV_per_magnetic_atom": 129}]}, "ground_state": {"method": "r²SCAN", "program": "dft", "energy_above_hull_meV_per_atom": 44}, "notes_on_the_results": {"notes": ["By their coarse meshes of k-points, the list's energies can be several meV off.", "The polarisation is averaged over about 0.1 eV, and is negative since it favours the minority spin.", "The crystal's relaxation began in space group P-3m1 with 15 atoms in the primitive cell, and didn't keep that symmetry.", "Spins are opposed in all of the Cu1–Cu2 pairs at 5.70 Å and in none of the Cu1–Cu1 pairs at 5.78 Å.", "This is the lowest state found from eight collinear starts. The list's distances and energies, per Cu, are from rougher runs with fewer k-points, on the structure to which parallel spins first relaxed. With the two compared states relaxed and with the full k-points, this state lies 4.1 meV per Cu below parallel spins. The list leaves out further states, from +147 up.", "This order ends lower than in the list, after a relaxation that strains the crystal by up to 1.3% and shifts atoms by up to 0.52 Å.", "Parallel spins gain 13.7 meV per Cu on leaving the crystal's symmetry, under which the electrons share a degenerate level's orbitals equally. That comes from filling some of those orbitals rather than others, together with the distortion, and mostly from the filling if the atoms hardly move. The comparison of the orders allows for it.", "The ground state's Fermi level lies about 0.1 eV below a gap of about 2.0 eV, with 4 holes between them for every 60 atoms. The majority spin has a gap of 0.10 eV, with the Fermi level within 0.05 eV of its upper edge."]}}